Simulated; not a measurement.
{"formula": "La2Pd3InGa4", "space_group": "P-4m2", "property": "relaxed structure and formation energy", "method": {"name": "r²SCAN", "program": "dft", "known_error": "On alloys and other crystals with few anions or none in our tests, it missed measured formation enthalpies by 0.05 eV per atom and volumes by 1.5% on average. Its competing phases and elements may have used any of our builds. Put on one zero, their energies agreed within 0.13 meV per atom in nine of ten, but about one magnetic run in fifty ended in another state."}, "notes": ["A learned potential took the relaxation's first steps, and DFT finished it. No distortion of lower symmetry was looked for, except any that an order of spins or orbitals brings, so the crystal may be unstable against one.", "The hull is built from a list of measured and predicted phases of these elements, in the same method. Most of those were relaxed by a learned potential and then loosely by DFT, which in a few left the potential's cell as it was.", "In our tests the cohesive energies of 22 transition metals missed by 0.4 eV per atom on average, and a compound carries its elements' errors in proportion.", "The states at the Fermi level are averaged over about 0.1 eV.", "A label such as Pd1 counts that element's sites, in the structure's order.", "Our list of phases has no other structure of this formula, so none was compared."], "structure": {"cell": {"a": 4.366, "c": 10.714}, "sites": [["La", "2g", 0, 0.5, 0.261], ["Pd", "1a", 0, 0, 0], ["Pd", "2g", 0, 0.5, 0.6213], ["In", "1b", 0.5, 0.5, 0], ["Ga", "1c", 0.5, 0.5, 0.5], ["Ga", "1d", 0, 0, 0.5], ["Ga", "2g", 0, 0.5, 0.8528]], "relaxed_in": "r²SCAN", "before_relaxation": {"source": "a calculated one from the Alexandria database", "space_group": "P-4m2", "cell": {"a": 4.384, "c": 10.818}, "sites": [["La", "2g", 0, 0.5, 0.2615], ["Pd", "1a", 0, 0, 0], ["Pd", "2g", 0, 0.5, 0.6226], ["In", "1b", 0.5, 0.5, 0], ["Ga", "1c", 0.5, 0.5, 0.5], ["Ga", "1d", 0, 0, 0.5], ["Ga", "2g", 0, 0.5, 0.8521]]}}, "values": {"formation_energy_eV_per_atom": -0.809, "energy_above_hull_meV_per_atom": 25, "cohesive_energy_eV_per_atom": 4.2, "band_gap_eV": 0.0, "states_at_fermi_level_per_eV_per_atom": 0.51, "unenhanced_sommerfeld_coefficient_mJ_per_K2_per_mol_of_atoms": 1.21, "density_g_per_cm3": 8.05, "volume_Å3_per_atom": 20.43, "magnetic_order": "none", "dimensions_of_bonding": 3, "is_polar": false, "nearest_neighbours_Å": {"Pd–Ga": 2.48, "In–Ga": 2.69, "La–Ga": 3.32}, "neighbours": {"La": "8 Ga (4 at 3.32 and 4 at 3.37 Å), 6 Pd (4 at 3.34 and 2 at 3.55 Å) and 2 In at 3.55 Å", "Pd1": "4 Ga at 2.69 Å, 4 In at 3.09 Å and 4 La at 3.55 Å [distorted cuboctahedron]", "Pd2": "5 Ga (1 at 2.48 and 4 at 2.54 Å) and 4 La at 3.34 Å", "In": "4 Ga at 2.69 Å, 4 Pd at 3.09 Å and 4 La at 3.55 Å [distorted cuboctahedron]", "Ga1 and Ga2": "4 Pd at 2.54 Å, 4 Ga at 3.09 Å and 4 La at 3.37 Å", "Ga3": "3 Pd (1 at 2.48 and 2 at 2.69 Å), 2 In at 2.69 Å and 4 La at 3.32 Å"}, "lowest_mixture_of_other_formulas": [{"formula": "La2Pd3Ga5", "space_group": "Ibam", "share_of_atoms": 0.8, "formation_energy_eV_per_atom": -0.854, "structure_is_from": "Alexandria"}, {"formula": "La2Pd3In4", "space_group": "Pnma", "share_of_atoms": 0.08, "formation_energy_eV_per_atom": -0.801, "structure_is_from": "OQMD"}, {"formula": "La5Pd6In11", "space_group": "Cmmm", "share_of_atoms": 0.075, "formation_energy_eV_per_atom": -0.775, "structure_is_by_analogy": true}, {"formula": "La4Pd10In21", "space_group": "C2/m", "share_of_atoms": 0.045, "formation_energy_eV_per_atom": -0.649, "structure_is_from": "the Materials Project"}], "energy_above_that_mixture_meV_per_atom": 25}, "notes_on_the_results": {"notes": ["The formation energy is relative to double hcp La, fcc Pd (ferromagnetic in r²SCAN, unlike the real metal; the moments lower that metal by about 10 meV per Pd atom), tetragonal In and α-Ga.", "No lower state came from starting with parallel or opposed spins."]}, "run_times": {"relaxation_and_ground_state": ["The learned potential PET-MAD, first guess at the structure, which DFT may not use (10 atoms): 12 s on 4 vCPUs (AMD EPYC).", "r²SCAN single point, 8 runs (10 atoms): from 13 s (196 k-points, light settings) to 38 s (192 k-points, spin-polarised, light settings) on 4 vCPUs (AMD EPYC), summing to 3.1 min.", "r²SCAN single point, 4 runs (20 atoms, spin-polarised, light settings): from 20 s (98 k-points) to 32 s (96 k-points) on 16 vCPUs (AMD EPYC), summing to 1.7 min.", "r²SCAN relaxation (10 atoms, 196 k-points, 5 steps): 7 s on 16 vCPUs (AMD EPYC).", "r²SCAN single point with band energies (10 atoms, 256 k-points, bands at 121 k-points): 10 s on 16 vCPUs (AMD EPYC).", "Together these used 45 vCPU-minutes."]}}